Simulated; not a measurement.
{"formula": "Sc4Ir2PdGa", "space_group": "R-3m", "property": "Mössbauer parameters", "of": {"nucleus": "193Ir"}, "method": {"name": "r²SCAN", "program": "our DFT code", "known_error": "In our tests its isomer shifts missed 7 measured ones by 0.12 mm/s on average, of a range of 2.5, but none was in an alloy."}, "notes": ["The parameters are for atoms at rest. They are calculated with harder PAW data than usual. Velocities are for the γ ray of 73 keV. The splitting has the sign of eQVzz, for the ground level's tabulated quadrupole moment Q of +751 mb (Stone, IAEA, INDC(NDS)-0833, 2021).", "The isomer shift is against Ir metal, from the density at the nucleus by a straight line that is fitted to the measured shifts of 7 sites. So few sites make the known error itself unsure, and five of them are complex ions, which we calculated in salts of our own choice. We have compared this nucleus's splitting with measurement in only one oxide, where they agreed.", "Spin–orbit coupling is left out, which can move the gradients at and beside Ir. In our tests it moved some heavy elements' by next to nothing, and Bi's in Bi₂Se₃ by over half.", "In our repeats, our DFT code's and VASP's largest splittings of this nucleus differed by over a quarter in 8 of 34 crystals."], "values": {"sites": {"Ir": {"isomer_shift_mm_per_s": 1.73}}}, "structure": {"cell": {"a": 4.61, "c": 22.676}, "sites": [["Sc", "6c", 0, 0, 0.1234], ["Sc", "6c", 0, 0, 0.3737], ["Ir", "6c", 0, 0, 0.249], ["Pd", "3a", 0, 0, 0], ["Ga", "3b", 0, 0, 0.5]], "relaxed_in": "r²SCAN", "starting_structure": "a calculated one from the Alexandria database"}, "ground_state": {"method": "r²SCAN", "program": "our DFT code", "energy_above_hull_meV_per_atom": 27, "magnetic_order": "none"}, "notes_on_the_results": {"notes": ["At Ir, a coarser mesh of k-points changes the quadrupole splitting by 0.02 mm/s.", "So its gradient, in 10²¹ V/m², isn't given as a value: Vzz = −0.119 along c (towards a neighbouring Sc) and η = 0.", "By Löwdin's projections, Ir's d orbitals hold 8.12 electrons, and dxy + dx²−y² − (dxz + dyz)/2 − dz² is 0.00, with z along the axis of Vzz. These counts move charge from anions to cations, so they compare only between sites with like neighbours, and to about 0.03 electron. A positive imbalance makes Vzz more positive, but uneven p orbitals, which aren't counted, often outweigh it."]}, "run_times": {"this_property": ["Our DFT code, r²SCAN single point with electric field gradients (8 atoms, 2,916 k-points, 800 eV cutoff): 49 s on 16 vCPUs (AMD EPYC).", "Our DFT code, r²SCAN single point with electric field gradients (8 atoms, 1,372 k-points, 800 eV cutoff): 1.9 min on 4 vCPUs (AMD EPYC).", "Our DFT code, r²SCAN single point (8 atoms, 864 k-points): 23 s on 4 vCPUs (AMD EPYC).", "Together these used 22 vCPU-minutes."]}}